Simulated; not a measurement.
{"formula": "CsMgNpF6", "space_group": "Imma", "property": "orbital make-up of the electronic states", "method": {"name": "r²SCAN+U (U = 1 eV on Np), with Löwdin's projections of the states", "program": "dft", "known_error": "We haven't tested it with a U on an f shell, and without a U another choice of orbitals often changes a share by 10 to 60% of itself, and typically moves a centre by 0.1 eV, or by 0.3 for an early metal's d and 0.7 for a metal's p."}, "notes": ["The DFT code projects the states on free atoms' orbitals, made orthogonal by Löwdin's method, and our own script averages over energy, so counts and shares are approximate.", "A shell's centre is the mean energy of the middle 80% of its filled states, over all its element's atoms, and its marks are the means around their 10% and 90% points. Its count includes its share of the bonds, so a formally empty shell has one too.", "What a shell has below the lowest energy that is counted, as in the 2s bands of N, O and F, is left out, so its count can be short.", "Energies are from the valence-band top, and states are counted down to −12 eV, or −17 for Cs 5p. A shell may have gaps between its marks, so its centre is a mean and needn't be a level. Weight in a distant band can pull a mark far out, and the centre too.", "The U lowers the filled states of the shell that it acts on and raises the empty ones, so these figures depend on its size.", "In reality the 5f states of Np are much changed by spin–orbit coupling and by correlation, which are left out, so their figures are only a rough guide.", "The shares of the highest filled and the lowest empty state are means over any states that are degenerate with them. Those within 0.3 eV can differ, since a flatter band nearby can outweigh that state.", "The rest of the states lies in shells that aren't named, such as most elements' outer s, or in no orbital, as between the atoms. Most metals' empty p shells aren't projected on, so their neighbours' counts and shares take in part of that weight.", "The empty d shell of Cs isn't projected on, so the other atoms' shares take in part of that weight.", "The d shell of Np is wide enough to take in part of the neighbours' states, so its weight in the filled states can be too high.", "These states are calculated without spin–orbit coupling, which would split Cs 5p.", "The remaining notes are on the crystal's structure and ground state.", "The ground state's moments on neptunium are the spins alone, without the orbital moments that spin–orbit coupling brings. The real moments on neptunium, and their order, may be quite different, or they may vanish.", "With spin–orbit coupling a gap in r²SCAN+U is usually too narrow, so it needn't be nearer the real one than the gap without.", "r²SCAN+U can choose the wrong magnetic order, or give one to a crystal that really has none."], "caution": "The crystal's structure or ground state is in some doubt; see the notes after the results.", "values": {"filled_shells": {"Cs 5p": {"electrons_per_atom": 5.9, "centre_eV": -8.27, "lower_mark_eV": -8.5, "upper_mark_eV": -6.7}, "Np 6d": {"electrons_per_atom": 0.9, "centre_eV": -6.23, "lower_mark_eV": -7.6, "upper_mark_eV": -4.9}, "Np 5f": {"electrons_per_atom": 4.2, "centre_eV": -0.2, "lower_mark_eV": -2.2, "upper_mark_eV": 0.0}, "F 2p": {"electrons_per_atom": 5.7, "centre_eV": -5.37, "lower_mark_eV": -6.8, "upper_mark_eV": -4.3}}, "shares_within_0.3_eV_of_the_valence_band_top_percent": {"Np 5f": 96, "F 2p": 4}, "shares_within_0.3_eV_of_the_conduction_band_bottom_percent": {"Np 5f": 96, "F 2p": 2, "the rest": 2}, "shares_of_the_highest_filled_state_percent": {"Np 5f": 94, "F 2p": 5, "the rest": 1}, "shares_of_the_lowest_empty_state_percent": {"Np 5f": 97, "F 2p": 1, "Np 6d": 1, "the rest": 1}}, "structure": {"cell": {"a": 7.428, "b": 8.056, "c": 10.237}, "sites": [["Cs", "4e", 0, 0.25, 0.5885], ["Mg", "4c", 0.25, 0.25, 0.25], ["Np", "4a", 0, 0, 0], ["F", "4e", 0, 0.25, 0.1801], ["F", "4e", 0, 0.25, 0.8826], ["F", "16j", 0.2333, 0.0716, 0.3834]], "relaxed_in": "r²SCAN+U (U = 1 eV on Np)", "starting_structure": "a calculated one from the Alexandria database"}, "ground_state": {"method": "r²SCAN+U", "program": "dft", "energy_above_hull_meV_per_atom": 69, "magnetic_order": "antiferromagnetic"}, "notes_on_the_results": {"notes": ["The highest energy at which Cs 5p holds most of the states is −7.94 eV, and the next band begins 0.55 eV above that.", "The remaining notes are on the crystal's structure and ground state.", "The electrons with a U may settle in several states, and this is the lowest that a search found in this cell."]}, "run_times": {"this_property": ["r²SCAN+U single point with density of states (18 atoms, 4×4×4 k-mesh, 9×9×9 k-mesh for the density of states, spin-polarised): 65 s on 16 vCPUs (AMD EPYC)."]}}